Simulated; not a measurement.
{"fragment": "CHCHCHCHCCH", "formula": "C6H5", "face": "Ir(100)", "about": "Part of a network of reactions for the thermal atomic layer deposition of Ir on itself. The slab was cut from the crystal at rev-vdW-DF2's lattice (a = 3.859 Å), and is 7.7 Å thick, with its lowest 60% of atoms held. In rev-vdW-DF2 its surface energy is 22% above that of the lowest face that was tried, (111). In rev-vdW-DF2's tests of this slab with Cl, CO and an adatom, a finer k-mesh than the energies' moved an energy of adsorption by up to 0.009 eV (0.5%), a wider cell (where the site was the same) by 0.02 eV (0.9%), and more held layers by 0.06 eV (3.3%), where the percentages are of those energies' mean size. This face is as it was cut. A real clean Ir(100) takes on a denser, nearly hexagonal top layer, which many adsorbates undo, and which wasn't calculated.", "method": "Plane-wave PAW DFT. rev-vdW-DF2 made the structures and vibrations, from starts that learned potentials proposed, and r²SCAN+rVV10, optB88-vdW and RPBE are single points on those structures. optB88-vdW is close kin to rev-vdW-DF2, so their agreement shows little, and RPBE has no dispersion, so it binds large fragments too weakly. A star marks what is adsorbed. Each fragment is alone in its cell on a clean face, where a film that grows is crowded and rough. Energies are electronic, with no zero-point energy unless they say so. The slab is Ir80, with its lowest 48 atoms held, in a cell of 1.19 nm² by 22.5 Å, with a dipole correction. Its k-mesh is 2×2 shifted for structures and 3×3 shifted for energies, which are extrapolated from a Gaussian smearing of 0.2 eV. Each energy had a search for lower electronic states. rev-vdW-DF2's also tested for a magnet, and the other methods have spin only where it found one. Free molecules and solids were relaxed in rev-vdW-DF2 too, in cells and meshes of their own, and each method has one cutoff for them and the slab. Atoms count as bonded within 1.22 times the sum of their covalent radii plus 0.1 Å, and hollows of different stacking aren't told apart. Wavenumbers are with the slab held still, so by the reduced mass the stretch of a bond to one of its atoms is too low, by up to about half where that atom is much the lighter.", "search": "The learned potential PET-MAD relaxed 112 starts, which were made by docking it at random sites. It then tried 96 changes to the lowest. Another learned potential relaxed 144 more starts. DFT relaxed 3 of the proposed structures.", "known_errors": ["Against 9 binding energies of H, O and small molecules on Ru, Rh and Ir, derived from measurements, the mean absolute error was 0.33 eV (29% of the mean size) in rev-vdW-DF2, 0.49 (43%) in r²SCAN+rVV10, 0.33 (29%) in optB88-vdW and 0.29 (25%) in RPBE. In rev-vdW-DF2, all of them were too strong. RPBE's error is mostly that of NH₃ and two alkanes, which it binds too weakly or not at all. In rev-vdW-DF2, 7 differences between them of over 0.2 eV (0.61 on average) were 25% off, and 100% had the right sign. So rev-vdW-DF2 missed our pass mark (0.2 eV and 25%, with differences under 50% off and 85% right in sign). Trends between faces are barely tested. No measured case had a halogen, a precursor or a large ligand, or was on Mo or a compound.", "A random 75 early fragments were searched again, about three times as hard and from another seed. In rev-vdW-DF2 that found a state over 0.1 eV lower (3% of a mean formation energy) in 6 of them, by at most 0.8 eV. The larger ones among them had had about 50 to 65 starts on PET-MAD, where later ones have 112."], "first_starts_that_became_something_else_on_PET-MAD": {"CHCCHCHCHC* + H*": 6, "CHCHCHCHCC* + H*": 5, "CHCCHCHCCH* + H*": 5, "cyclo[CCHCHCHCHCH]*": 3, "others": 7}, "formation_energy_eV": {"reaction": "6 CH4(g) → CHCHCHCHCCH* + 9.5 H2(g)", "rev-vdW-DF2": 3.87, "r²SCAN+rVV10": 4.3, "optB88-vdW": 4.08, "RPBE": 6.18, "range": "2.31 eV, 50% of their mean size (0.43 eV without RPBE)", "signs": "agree"}, "in_rev-vdW-DF2": {"bonded": "C to 2 Ir (×3); C to 1 Ir (×3)", "bonds_to_the_slab_Å": {"C1–Ir(s)": [2.1, 2.11], "C3–Ir(s)": [2.05, 2.14], "C4–Ir(s)": [2.14], "C6–Ir(s)": [2.25], "C8–Ir(s)": [2.25], "C10–Ir(s)": [2.06, 2.1]}, "own_bonds_Å": {"C1–C3": 1.46, "C3–C4": 1.44, "C4–C6": 1.49, "C6–C8": 1.47, "C8–C10": 1.43}, "bader_charge_e": -0.57, "bader_charges_e": {"C1": -0.23, "C3": -0.21, "C4": -0.08, "C6": -0.07, "C8": -0.07, "C10": -0.23}, "work_function_eV": {"clean": 5.81, "with_it": 4.89}, "d_band_centre_of_the_bonded_atoms_when_clean_eV": -2.02, "largest_move_of_a_slab_atom_Å": 0.26, "wavenumbers_cm-1": "139 226 323 353 378 440 460 463 503 546 579 609 721 735 783 833 851 875 913 982 1043 1068 1111 1194 1200 1297 1337 1368 2986 3014 3020 3034 3041", "poses_and_their_eV_above_it_on_the_structures_mesh": [["C to 2 Ir (×3); C to 1 Ir (×3)", 0.0], ["C to 2 Ir (×3); C to 1 Ir (×3)", 0.29], ["C to 2 Ir (×3); C to 1 Ir (×3)", 0.45]], "structure_Å": "C1 0.00 0.00 1.54; H2 0.53 -0.01 2.51; C3 -1.46 -0.03 1.51; C4 -2.38 -0.97 2.08; H5 -2.00 -1.75 2.75; C6 -3.86 -0.76 2.06; H7 -4.40 -1.45 2.73; C8 -4.32 0.63 2.12; H9 -5.15 0.83 2.80; C10 -3.52 1.73 1.68; H11 -3.57 2.68 2.23; Ir(s) 0.67 -1.34 0.06; Ir(s) 0.64 1.37 0.08; Ir(s) -2.06 -1.45 0.02; Ir(s) -2.07 1.47 0.25; Ir(s) -4.76 -1.33 0.08; Ir(s) -4.86 1.43 0.08"}, "run_times": ["a search for a fragment's poses with the learned potential PET-MAD (91 atoms): 907 s on 16 vCPUs (Intel Xeon).", "relaxations with a learned potential, and not DFT (91 atoms): 34 s on one shared H100.", "rev-vdW-DF2 relaxation of a slab, 4 runs (80 to 91 atoms): 58 to 127 s each on 16 vCPUs (AMD EPYC, Intel Xeon).", "rev-vdW-DF2 single point on a slab, with a search for lower electronic states, 3 runs (80 to 91 atoms): 42 to 414 s each on 16 vCPUs (AMD EPYC).", "r²SCAN+rVV10 single point on a slab, with a search for lower electronic states, 2 runs (80 to 91 atoms): 184 to 831 s each on 16 vCPUs (AMD EPYC, Intel Xeon).", "optB88-vdW single point on a slab, with a search for lower electronic states, 2 runs (80 to 91 atoms): 51 to 99 s each on 16 vCPUs (AMD EPYC, Intel Xeon).", "RPBE single point on a slab, with a search for lower electronic states, 2 runs (80 to 91 atoms): 50 to 84 s each on 16 vCPUs (AMD EPYC, Intel Xeon).", "rev-vdW-DF2 force constants of an adsorbate by finite differences in the DFT code, 2 runs (91 atoms): 611 to 674 s each on 16 vCPUs (AMD EPYC)."]}